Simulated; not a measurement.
{"formula": "Rb5NpF9", "space_group": "Cmc2_1", "property": "orbital make-up of the electronic states", "method": {"name": "r²SCAN+U (U = 1 eV on Np), with Löwdin's projections of the states", "program": "dft", "known_error": "We haven't tested it with a U on an f shell, and without a U another choice of orbitals often changes a share by 10 to 60% of itself, and typically moves a centre by 0.1 eV, or by 0.3 for an early metal's d and 0.7 for a metal's p."}, "notes": ["The DFT code projects the states on free atoms' orbitals, made orthogonal by Löwdin's method, and our own script averages over energy, so counts and shares are approximate.", "A shell's centre is the mean energy of the middle 80% of its filled states, over all its element's atoms, and its marks are the means around their 10% and 90% points. Its count includes its share of the bonds, so a formally empty shell has one too.", "What a shell has below the lowest energy that is counted, as in the 2s bands of N, O and F, is left out, so its count can be short.", "Energies are from the valence-band top, and states are counted down to −12 eV, or −17 for Rb 4p. A shell may have gaps between its marks, so its centre is a mean and needn't be a level. Weight in a distant band can pull a mark far out, and the centre too.", "The U lowers the filled states of the shell that it acts on and raises the empty ones, so these figures depend on its size.", "In reality the 5f states of Np are much changed by spin–orbit coupling and by correlation, which are left out, so their figures are only a rough guide.", "The shares of the highest filled and the lowest empty state are means over any states that are degenerate with them. Those within 0.3 eV can differ, since a flatter band nearby can outweigh that state.", "The rest of the states lies in shells that aren't named, such as most elements' outer s, or in no orbital, as between the atoms. Most metals' empty p shells aren't projected on, so their neighbours' counts and shares take in part of that weight.", "The d shell of Np is wide enough to take in part of the neighbours' states, so its weight in the filled states can be too high.", "These states are calculated without spin–orbit coupling, which would split Rb 4p.", "The remaining notes are on the crystal's structure and ground state.", "The ground state's moments on neptunium are the spins alone, without the orbital moments that spin–orbit coupling brings. The real moments on neptunium, and their order, may be quite different, or they may vanish.", "With spin–orbit coupling a gap in r²SCAN+U is usually too narrow, so it needn't be nearer the real one than the gap without.", "r²SCAN+U can choose the wrong magnetic order, or give one to a crystal that really has none."], "caution": "The crystal's structure or ground state is in some doubt; see the notes after the results.", "values": {"filled_shells": {"Rb 4p": {"electrons_per_atom": 6.0, "centre_eV": -9.09, "lower_mark_eV": -9.4, "upper_mark_eV": -8.8}, "Np 6d": {"electrons_per_atom": 1.2, "centre_eV": -4.04, "lower_mark_eV": -5.4, "upper_mark_eV": -3.7}, "Np 5f": {"electrons_per_atom": 3.6, "centre_eV": -0.84, "lower_mark_eV": -3.4, "upper_mark_eV": 0.0}, "F 2p": {"electrons_per_atom": 5.7, "centre_eV": -2.93, "lower_mark_eV": -4.1, "upper_mark_eV": -1.9}}, "shares_within_0.3_eV_of_the_valence_band_top_percent": {"Np 5f": 85, "F 2p": 14, "the rest": 1}, "shares_within_0.3_eV_of_the_conduction_band_bottom_percent": {"Np 5f": 91, "F 2p": 7, "Np 6d": 1, "the rest": 1}, "shares_of_the_highest_filled_state_percent": {"Np 5f": 82, "F 2p": 17, "the rest": 1}, "shares_of_the_lowest_empty_state_percent": {"Np 5f": 90, "F 2p": 7, "Np 6d": 1, "the rest": 2}, "other_spins_edge_below_the_valence_band_top_eV": 1.71, "other_spins_edge_above_the_conduction_band_bottom_eV": 0.73, "top_and_bottom_have_opposite_spins": false}, "structure": {"cell": {"a": 8.201, "b": 13.201, "c": 10.826}, "sites": [["Rb", "4a", 0, 0.0796, 0], ["Rb", "8b", 0.2472, 0.3965, 0.1909], ["Rb", "8b", 0.2446, 0.1412, 0.3423], ["Np", "4a", 0, 0.3386, 0.5384], ["F", "4a", 0, 0.0193, 0.2529], ["F", "4a", 0, 0.1584, 0.5142], ["F", "4a", 0, 0.2545, 0.7329], ["F", "4a", 0, 0.3015, 0.3364], ["F", "4a", 0, 0.4518, 0.692], ["F", "8b", 0.1716, 0.4603, 0.4674], ["F", "8b", 0.2394, 0.2183, 0.064]], "relaxed_in": "r²SCAN+U (U = 1 eV on Np)", "starting_structure": "a guess, made by putting other elements into another crystal's structure, and relaxing or resizing it with learned potentials"}, "ground_state": {"method": "r²SCAN+U", "program": "dft", "energy_above_hull_meV_per_atom": 0, "magnetic_order": "ferromagnetic", "kind_of_order_is_decided_in_this_method": false}, "notes_on_the_results": {"notes": ["The highest energy at which Rb 4p holds most of the states is −8.77 eV, and the next band begins 4.35 eV above that.", "The remaining notes are on the crystal's structure and ground state.", "The magnetic order is undecided, since the lowest states are too close to rank with confidence.", "The electrons with a U may settle in several states, and this is the lowest that a search found in this cell."]}, "run_times": {"this_property": ["r²SCAN+U single point with density of states (30 atoms, 48 k-points, 320-point k-mesh for the density of states, spin-polarised): 7.8 min on 16 vCPUs (Intel Xeon)."]}}